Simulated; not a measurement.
{"formula": "Cr2C", "space_group": "Pnma", "property": "orbital make-up of the electronic states", "method": {"name": "r²SCAN, with Löwdin's projections of the states", "program": "our DFT code", "known_error": "In our tests on 61 crystals, our DFT code and VASP agreed within 0.05 eV on a centre and 1 point on a share nine times in ten, but another choice of orbitals often changes a share by 10 to 60% of itself, and typically moves a centre by 0.1 eV, or by 0.3 for an early metal's d and 0.7 for a metal's p."}, "notes": ["Our DFT code projects the states on free atoms' orbitals, made orthogonal by Löwdin's method, and our own script averages over energy, so counts and shares are approximate.", "A shell's centre is the mean energy of the middle 80% of its filled states, over all its element's atoms, and its marks are the means around their 10% and 90% points. Its count includes its share of the bonds, so a formally empty shell has one too.", "Energies are from the Fermi level, and states are counted down to −17 eV. A shell may have gaps between its marks, so its centre is a mean and needn't be a level. Weight in a distant band can pull a mark far out, and the centre too.", "Densities of states are of both spins, and are converged to about 5%, except beside narrow peaks and in dips. Those at the Fermi level are averaged over about 0.1 eV, so beside a steep edge they take in its tail.", "The rest of the states lies in shells that aren't named, such as most elements' outer s, or in no orbital, as between the atoms. Most metals' empty p shells aren't projected on, so their neighbours' counts and shares take in part of that weight.", "The remaining notes are on the crystal's structure and ground state.", "r²SCAN puts the magnetic metals Cr, Fe and Co too low in energy beside many of their compounds, so one that has been made can seem unstable, most of all where that element is among its competing phases.", "r²SCAN can give a metal moments that are too large, or that the real one lacks, and can choose the wrong order."], "caution": "The crystal's structure or ground state is in some doubt; see the notes after the results.", "structure": {"cell": {"a": 9.694, "b": 2.847, "c": 4.354}, "sites": [["Cr", "4c", 0.0478, 0.25, 0.2493], ["Cr", "4c", 0.2001, 0.25, 0.7725], ["C", "4c", 0.372, 0.25, 0.011]], "relaxed_in": "r²SCAN", "starting_structure": "a calculated one from the Open Quantum Materials Database"}, "values": {"filled_shells": {"Cr 3d": {"electrons_per_atom": 5.0, "centre_eV": -2.55, "lower_mark_eV": -6.3, "upper_mark_eV": -0.5}, "C 2p": {"electrons_per_atom": 3.3, "centre_eV": -5.03, "lower_mark_eV": -6.6, "upper_mark_eV": -3.0}}, "states_at_the_fermi_level_per_eV_per_atom": 0.68, "mean_states_per_eV_per_atom_in_ranges_from_the_fermi_level": {"−1.5 to 0 eV": 0.75, "−0.3 to 0 eV": 0.78, "0 to 0.3 eV": 0.68, "0 to 1.5 eV": 0.87}, "shares_at_the_fermi_level_percent": {"Cr 3d": 92, "C 2p": 5, "the rest": 2}, "states_at_the_fermi_level_per_eV_per_atom_of_its_element": {"Cr 3d": 0.95, "C 2p": 0.11}}, "ground_state": {"method": "r²SCAN", "program": "our DFT code", "energy_above_hull_meV_per_atom": 51, "magnetic_order": "antiferromagnetic"}, "notes_on_the_results": {"notes": ["Within 1.5 eV of the Fermi level the density of states, per eV and atom and averaged over about 0.1 eV, is highest (1.27) at +1.25 eV. Within 1.5 eV of the Fermi level it is lowest (0.55) at −0.90 eV.", "The remaining notes are on the crystal's structure and ground state.", "Another structure of this formula, one built by analogy with a form of V₂C, in space group Pbcn, lies 46 meV per atom below the crystal.", "In its magnetic order, a distortion strains the crystal by up to 0.8%, which is averaged out in the structure that is given."]}, "run_times": {"this_property": ["Our DFT code, r²SCAN single point with density of states (24 atoms, 192 k-points, 1,260-point k-mesh for the density of states, spin-polarised): 3.9 min on 16 vCPUs (AMD EPYC)."]}}